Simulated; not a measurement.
{"formula": "CaScAs", "space_group": "I4/mmm", "property": "relaxed structure and formation energy", "method": {"name": "r²SCAN", "program": "dft", "known_error": "On compounds other than oxides and halides in our tests, it missed measured formation enthalpies by 0.06 eV per atom and volumes by 1.6% on average. Its competing phases and elements may have used any of our builds. Put on one zero, their energies agreed within 0.13 meV per atom in nine of ten, but about one magnetic run in fifty ended in another state."}, "notes": ["A learned potential took the relaxation's first steps, and DFT finished it. No distortion of lower symmetry was looked for, except any that an order of spins or orbitals brings, so the crystal may be unstable against one.", "The hull is built from a list of measured and predicted phases of these elements, in the same method. Most of those were relaxed by a learned potential and then loosely by DFT, which in a few left the potential's cell as it was.", "In our tests the cohesive energies of 22 transition metals missed by 0.4 eV per atom on average, and a compound carries its elements' errors in proportion.", "The states at the Fermi level are averaged over about 0.1 eV.", "Our list of phases has no other structure of this formula, so none was compared.", "r²SCAN can give a metal moments that are too large, or that the real one lacks, and can choose the wrong order."], "caution": "Some of these results are doubtful; see the notes after them.", "structure": {"cell": {"a": 4.311, "c": 15.37}, "sites": [["Ca", "4e", 0, 0, 0.1751], ["Sc", "4c", 0, 0.5, 0], ["As", "4e", 0, 0, 0.3732]], "relaxed_in": "r²SCAN", "before_relaxation": {"source": "a calculated one, made by putting other elements into a structure from the Materials Project or the Crystallography Open Database and relaxing it with the learned potential PET-OMat", "space_group": "I4/mmm", "cell": {"a": 4.307, "c": 15.486}, "sites": [["Ca", "4e", 0, 0, 0.1757], ["Sc", "4c", 0, 0.5, 0], ["As", "4e", 0, 0, 0.3743]]}}, "values": {"formation_energy_eV_per_atom": -1.129, "energy_above_hull_meV_per_atom": 14, "cohesive_energy_eV_per_atom": 4.12, "band_gap_eV": 0.0, "states_at_fermi_level_per_eV_per_atom": 0.47, "unenhanced_sommerfeld_coefficient_mJ_per_K2_per_mol_of_atoms": 1.11, "density_g_per_cm3": 3.72, "volume_Å3_per_atom": 23.8, "magnetic_order": "ferromagnetic", "kind_of_order_is_decided_in_this_method": false, "net_moment_μB_per_formula_unit": 0.72, "dimensions_of_bonding": 3, "is_polar": false, "nearest_neighbours_Å": {"Sc–As": 2.91, "Ca–As": 3.05}, "neighbours": {"Ca": "5 As (1 at 3.05 and 4 at 3.14 Å) and 4 Sc at 3.45 Å", "Sc": "4 As at 2.91 Å, 4 Sc at 3.05 Å and 4 Ca at 3.45 Å", "As": "4 Sc at 2.91 Å and 5 Ca (1 at 3.05 and 4 at 3.14 Å)"}, "shortest_distances_of_other_pairs_Å": {"Ca–Ca": 3.82}, "lowest_mixture_of_other_formulas": [{"formula": "Ca5As3", "space_group": "P6_3/mcm", "share_of_atoms": 0.533, "formation_energy_eV_per_atom": -1.312, "structure_is_from": "the Materials Project"}, {"formula": "Sc7As3", "space_group": "I4/mcm", "share_of_atoms": 0.444, "formation_energy_eV_per_atom": -0.996, "structure_is_from": "the Materials Project"}, {"formula": "Sc", "share_of_atoms": 0.022}], "energy_above_that_mixture_meV_per_atom": 14}, "notes_on_the_results": {"notes": ["Through its 5 As, Ca shares edges with 8 Ca and 4 Sc, and corners with 4 Ca (Ca–As–Ca 153°) and 12 Sc. Through its 4 As, Sc shares edges with 4 Ca and 6 Sc, and corners with 12 Ca.", "The formation energy is relative to fcc Ca, hcp Sc (ferromagnetic in r²SCAN, unlike the real metal; the moments lower that metal by about 40 meV per Sc atom) and black As (not its usual form).", "The magnetic order is undecided, since the lowest states are too close to rank with confidence."]}, "run_times": {"relaxation_and_ground_state": ["r²SCAN single point, 10 runs: from 7 s (6 atoms, 400 k-points, light settings) to 26 s (6 atoms, 784 k-points, spin-polarised) on 4 vCPUs (AMD EPYC), summing to 2.4 min.", "r²SCAN single point, 6 runs (spin-polarised): from 10 s (12 atoms, 200 k-points, light settings) to 34 s (24 atoms, 128 k-points, light settings) on 16 vCPUs (AMD EPYC), summing to 2.0 min.", "r²SCAN relaxation, 2 runs (spin-polarised): 11 s (6 atoms, 288 k-points, 5 steps) and 48 s (12 atoms, 392 k-points, 4 steps) on 16 vCPUs (AMD EPYC).", "r²SCAN single point (6 atoms, 400 k-points, spin-polarised, light settings): 57 s on 4 vCPUs (AMD EPYC).", "r²SCAN single point with band energies (6 atoms, 784 k-points, bands at 172 k-points, spin-polarised): 18 s on 16 vCPUs (AMD EPYC).", "Together these used 67 vCPU-minutes."]}}